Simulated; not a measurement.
{"formula": "CsErZnSe3", "space_group": "Cmcm", "property": "the band gap in LAK, TASK, mTASK or HLE17, semilocal stand-ins for a hybrid", "method": {"name": "a meta-GGA made for gaps, starting from the crystal as relaxed in r²SCAN+rVV10", "program": "VASP 6.6.1", "settings": {"functional": "LAK"}, "run_in": "LAK", "in_general": "Each meta-GGA is self-consistent on the ground state's structure and magnetic order, without spin–orbit coupling. In our tests against measured gaps, mean errors for s–p semiconductors and wide-gap insulators were: TASK +0.1 and −0.5 eV, mTASK +0.4 and +0.5, LAK −0.2 and −2.4, HLE17 −0.3 and −1.7, and r²SCAN −0.6 and −2.5. All were low for oxides with empty d shells, and TASK averaged −0.7 in oxides and fluorides. VASP gives the levels, and our own scripts find the band edges. Any check in GPAW calls Libxc through a wrapper of our own for LAK and HLE17, and makes some of its PAW files afresh.", "caveats": ["Our PAW files hold the 4f electrons of Er in the core, as those of a trivalent ion, so its 4f moments and levels are left out unless a method treats that shell by name."]}, "structure": {"cell": {"a": 4.092, "b": 15.799, "c": 10.8}, "sites": [["Cs", "4c", 0, 0.2587, 0.25], ["Er", "4a", 0, 0, 0], ["Zn", "4c", 0, 0.5407, 0.25], ["Se", "4c", 0, 0.946, 0.25], ["Se", "8f", 0, 0.3817, 0.5564]], "relaxed_in": "r²SCAN+rVV10", "starting_structure": "a measured one from the Crystallography Open Database"}, "values": {"band_gap_in_LAK_in_eV": 2.79, "excess_of_the_least_direct_gap_over_the_band_gap_in_LAK_in_eV": 0.09}, "notes_on_the_results": {"notes": ["Band gap in LAK, by VASP, on the structure that r²SCAN+rVV10 gave: 2.79 eV, indirect, from Γ to the zone-boundary point k = (0, 1, 0). The least direct gap is 2.87 eV, at the zone-boundary point k = (0, 1, 0). Here k is in the reciprocal axes of the conventional cell.", "Band gap in r²SCAN+rVV10 itself, by our DFT code in the ground state: 2.57 eV, indirect, from Γ to the zone-boundary point k = (0, 1, 0)."]}, "run_times": {"this_calculation": ["VASP, LAK ground state and band-edge search (12 atoms, 48 k-points): 6.3 min on 16 vCPUs (AMD EPYC)."]}}